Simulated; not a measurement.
{"formula": "YRh4Ga2Al", "space_group": "R-3m", "property": "surface energy and work function", "of": {"face": "(1 0 -1 1)", "terminations": ["half a plane of Ga, with Rh at 0.43 Å beneath it as cut", "half a plane of Ga, with Rh at 0.53 Å beneath it as cut"]}, "method": {"name": "r²SCAN on a slab", "program": "dft", "known_error": "In our r²SCAN tests, work functions were 0.2 eV too low on average and up to 0.7 (37 faces of 16 crystals), and five elements' mean surface energies within 21% of measurement; compounds' are untested."}, "notes": ["The surface stress is rough: in our test on one face of a metal, it went from 0.8 to 1.9 N/m with the mesh and the thickness.", "The cut leaves half of one plane on each side, and a face that ends in a whole plane can have very different values.", "The cut breaks 18.5 Rh–Ga (2.58 to 3.17 Å), 12.3 Rh–Rh (2.98 to 3.00 Å), 9.2 Rh–Al (2.63 Å), 9.2 Y–Rh (2.79 Å) and 7.7 Y–Ga (3.16 Å) bonds per nm², for the two new faces together.", "The slab's two sides differ, so its energy and stress are their means, and any pair of numbers is in the order of the terminations.", "The slab is bare and stoichiometric. A learned potential (PET-OMat) chose its cut and starting positions, from which r²SCAN relaxed it, with its middle held. A reconstruction may have been missed, and no other thickness was tried."], "values": {"mean_surface_energy_J_per_m2": 1.91, "work_function_eV": [3.48, 4.31], "mean_tensile_surface_stress_averaged_over_directions_N_per_m": 2.8, "outer_atoms_move_out_from_slab_middle_A": [{"Ga": -0.21}, {"Ga": -0.1}]}, "structure": {"cell": {"a": 4.332, "c": 22.2}, "sites": [["Y", "3a", 0, 0, 0], ["Rh", "6c", 0, 0, 0.1302], ["Rh", "6c", 0, 0, 0.3891], ["Ga", "6c", 0, 0, 0.2464], ["Al", "3b", 0, 0, 0.5]], "relaxed_in": "r²SCAN", "starting_structure": "a calculated one from the Alexandria database", "slab": {"atoms": 48, "thickness_A": 11.1, "surface_cell": {"a": 7.81, "b": 8.66, "gamma": 73.9}}}, "ground_state": {"method": "r²SCAN", "program": "dft", "energy_above_hull_meV_per_atom": 41, "magnetic_order": "none"}, "notes_on_the_results": {"notes": ["Another cut of this face gives 1.87 J/m², as the mean of its two sides.", "Another cut of this face gives 1.99 J/m²."]}, "run_times": {"this_property": ["The learned potential PET-OMat, first guess at the structure, which DFT may not use (8 atoms): 13 s on 4 vCPUs (AMD EPYC).", "The learned potential PET-OMat, screening and relaxations of candidate slabs, 3 runs (at most 112 atoms): from 42 s (1 face) to 3.6 min (14 faces) on 16 vCPUs (AMD EPYC), summing to 5.3 min.", "r²SCAN relaxation in a fixed cell, 6 runs (cell with vacuum): from 14 s (16 atoms, 81 k-points, 5 steps) to 3.1 min (48 atoms, 25 k-points, 6 steps) on 16 vCPUs, summing to 7.4 min.", "r²SCAN single point, 8 runs: from 32 s (40 atoms, 65 k-points, cell with vacuum) to 3.8 min (48 atoms, 49 k-points, cell with vacuum) on 16 vCPUs, summing to 10 min.", "r²SCAN single point, 3 runs: from 41 s (16 atoms, 169 k-points, cell with vacuum) to 77 s (8 atoms, 1,638 k-points) on 4 vCPUs (Intel Xeon), summing to 2.7 min.", "Together these used 6.3 vCPU-hours.", "These runs were for 6 cuts of its faces together."]}}